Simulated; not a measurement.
{"formula": "La10S19", "space_group": "P4_2/n", "property": "infrared spectrum", "method": {"name": "r²SCAN, from the harmonic vibrations at Γ and the Born charges", "program": "dft", "known_error": "In our tests of r²SCAN on 200 measured infrared and Raman lines of 41 crystals, half of the frequencies were within 1.6% and nine in ten within 7%, soft ones worst, but no intensity was compared with a measurement."}, "notes": ["By symmetry, the optical modes are 20Ag + 21Bg + 23Eg, seen in Raman spectra alone; 20Au + 22Eu, seen in infrared spectra alone; and 20Bu, seen in neither.", "Only a few kinds of bond are examined in naming a mode's motion, so it may also stretch others.", "The lines are at their harmonic, transverse frequencies. Stability away from Γ wasn't calculated. Intensities are areas, averaged over directions and for a mole of the formula as it's written. A relative one has the largest as 100, and is null where symmetry forbids the line. Brackets give the direction of the field that is absorbed. Only the main shares of the kinetic energy are given."], "caution": "Some of these results are doubtful; see the notes after them.", "structure": {"origin_choice": 2, "cell": {"a": 9.164, "c": 16.39}, "sites": [["La", "4e", 0.75, 0.25, 0.113], ["La", "8g", 0.041, 0.1519, 0.3769], ["La", "8g", 0.0562, 0.1465, 0.8986], ["S", "2a", 0.25, 0.25, 0.25], ["S", "4e", 0.75, 0.25, 0.4329], ["S", "8g", 0.0299, 0.6998, 0.2511], ["S", "8g", 0.0485, 0.1509, 0.0754], ["S", "8g", 0.0537, 0.148, 0.5619], ["S", "8g", 0.0822, 0.6098, 0.75]], "relaxed_in": "r²SCAN", "starting_structure": "a calculated one from the Materials Project"}, "values": {"infrared_active_lines": 42, "strongest_line_cm-1": 182, "its_intensity_km_per_mol": 2697, "total_intensity_km_per_mol": 13526, "highest_polar_longitudinal_frequency_cm-1": 410, "lines": [{"frequency_cm-1": 46, "symmetry": "Eu (⊥ c)", "relative_intensity": 0, "raman_active": false, "kinetic_energy": "La 82%, S 18%"}, {"frequency_cm-1": 54, "symmetry": "Eg", "relative_intensity": null, "raman_active": true, "kinetic_energy": "La 74%, S 26%"}, {"frequency_cm-1": 72, "symmetry": "Eu (⊥ c)", "relative_intensity": 5, "raman_active": false, "kinetic_energy": "La 84%, S 16%"}, {"frequency_cm-1": 72, "symmetry": "Eg", "relative_intensity": null, "raman_active": true, "kinetic_energy": "La 94%"}, {"frequency_cm-1": 75, "symmetry": "Ag", "relative_intensity": null, "raman_active": true, "kinetic_energy": "La 87%"}, {"frequency_cm-1": 77, "symmetry": "Eu (⊥ c)", "relative_intensity": 0, "raman_active": false, "kinetic_energy": "La 86%"}, {"frequency_cm-1": 77, "symmetry": "Bg", "relative_intensity": null, "raman_active": true, "kinetic_energy": "La 91%"}, {"frequency_cm-1": 83, "symmetry": "Au (∥ c)", "relative_intensity": 0, "raman_active": false, "kinetic_energy": "La 88%"}, {"frequency_cm-1": 83, "symmetry": "Eg", "relative_intensity": null, "raman_active": true, "kinetic_energy": "La 91%"}, {"frequency_cm-1": 84, "symmetry": "Bu", "relative_intensity": null, "raman_active": false, "kinetic_energy": "La 82%, S 18%"}, {"frequency_cm-1": 85, "symmetry": "Eg", "relative_intensity": null, "raman_active": true, "kinetic_energy": "La 89%"}, {"frequency_cm-1": 85, "symmetry": "Ag", "relative_intensity": null, "raman_active": true, "kinetic_energy": "La 84%, S 16%"}, {"frequency_cm-1": 86, "symmetry": "Bu", "relative_intensity": null, "raman_active": false, "kinetic_energy": "La 93%"}, {"frequency_cm-1": 87, "symmetry": "Au (∥ c)", "relative_intensity": 0, "raman_active": false, "kinetic_energy": "La 90%"}, {"frequency_cm-1": 89, "symmetry": "Bg", "relative_intensity": null, "raman_active": true, "kinetic_energy": "La 92%"}, {"frequency_cm-1": 91, "symmetry": "Au (∥ c)", "relative_intensity": 1, "raman_active": false, "kinetic_energy": "La 93%"}, {"frequency_cm-1": 92, "symmetry": "Ag", "relative_intensity": null, "raman_active": true, "kinetic_energy": "La 91%"}, {"frequency_cm-1": 94, "symmetry": "Eg", "relative_intensity": null, "raman_active": true, "kinetic_energy": "La 90%"}, {"frequency_cm-1": 94, "symmetry": "Bg", "relative_intensity": null, "raman_active": true, "kinetic_energy": "La 88%"}, {"frequency_cm-1": 94, "symmetry": "Eu (⊥ c)", "relative_intensity": 0, "raman_active": false, "kinetic_energy": "La 93%"}, {"frequency_cm-1": 94, "symmetry": "Bu", "relative_intensity": null, "raman_active": false, "kinetic_energy": "La 93%"}, {"frequency_cm-1": 97, "symmetry": "Bu", "relative_intensity": null, "raman_active": false, "kinetic_energy": "La 93%"}, {"frequency_cm-1": 98, "symmetry": "Bg", "relative_intensity": null, "raman_active": true, "kinetic_energy": "La 80%, S 20%"}, {"frequency_cm-1": 99, "symmetry": "Ag", "relative_intensity": null, "raman_active": true, "kinetic_energy": "La 95%"}, {"frequency_cm-1": 99, "symmetry": "Bg", "relative_intensity": null, "raman_active": true, "kinetic_energy": "La 95%"}, {"frequency_cm-1": 102, "symmetry": "Eu (⊥ c)", "relative_intensity": 0, "raman_active": false, "kinetic_energy": "La 91%"}, {"frequency_cm-1": 106, "symmetry": "Bu", "relative_intensity": null, "raman_active": false, "kinetic_energy": "La 73%, S 27%"}, {"frequency_cm-1": 107, "symmetry": "Eg", "relative_intensity": null, "raman_active": true, "kinetic_energy": "La 91%"}, {"frequency_cm-1": 112, "symmetry": "Au (∥ c)", "relative_intensity": 0, "raman_active": false, "kinetic_energy": "La 94%"}, {"frequency_cm-1": 124, "symmetry": "Eg", "relative_intensity": null, "raman_active": true, "kinetic_energy": "S 73%, La 27%", "motion": "shifts S₂ groups"}, {"frequency_cm-1": 126, "symmetry": "Eu (⊥ c)", "relative_intensity": 22, "raman_active": false, "kinetic_energy": "S 77%, La 23%", "motion": "shifts S₂ groups"}, {"frequency_cm-1": 128, "symmetry": "Bu", "relative_intensity": null, "raman_active": false, "kinetic_energy": "S 58%, La 42%"}, {"frequency_cm-1": 129, "symmetry": "Ag", "relative_intensity": null, "raman_active": true, "kinetic_energy": "S 63%, La 37%", "motion": "shifts S₂ groups"}, {"frequency_cm-1": 133, "symmetry": "Au (∥ c)", "relative_intensity": 2, "raman_active": false, "kinetic_energy": "La 88%"}, {"frequency_cm-1": 135, "symmetry": "Bg", "relative_intensity": null, "raman_active": true, "kinetic_energy": "La 74%, S 26%"}, {"frequency_cm-1": 136, "symmetry": "Eg", "relative_intensity": null, "raman_active": true, "kinetic_energy": "La 78%, S 22%"}, {"frequency_cm-1": 139, "symmetry": "Eu (⊥ c)", "relative_intensity": 0, "raman_active": false, "kinetic_energy": "La 87%"}, {"frequency_cm-1": 140, "symmetry": "Au (∥ c)", "relative_intensity": 0, "raman_active": false, "kinetic_energy": "La 60%, S 40%"}, {"frequency_cm-1": 140, "symmetry": "Bu", "relative_intensity": null, "raman_active": false, "kinetic_energy": "La 79%, S 21%"}, {"frequency_cm-1": 140, "symmetry": "Ag", "relative_intensity": null, "raman_active": true, "kinetic_energy": "La 79%, S 21%"}, {"frequency_cm-1": 144, "symmetry": "Eg", "relative_intensity": null, "raman_active": true, "kinetic_energy": "La 75%, S 25%"}, {"frequency_cm-1": 145, "symmetry": "Bg", "relative_intensity": null, "raman_active": true, "kinetic_energy": "La 70%, S 30%"}, {"frequency_cm-1": 146, "symmetry": "Eu (⊥ c)", "relative_intensity": 20, "raman_active": false, "kinetic_energy": "La 86%"}, {"frequency_cm-1": 146, "symmetry": "Bu", "relative_intensity": null, "raman_active": false, "kinetic_energy": "La 72%, S 28%"}, {"frequency_cm-1": 146, "symmetry": "Ag", "relative_intensity": null, "raman_active": true, "kinetic_energy": "La 94%"}, {"frequency_cm-1": 148, "symmetry": "Au (∥ c)", "relative_intensity": 8, "raman_active": false, "kinetic_energy": "S 65%, La 35%", "motion": "shifts S₂ groups"}, {"frequency_cm-1": 149, "symmetry": "Bg", "relative_intensity": null, "raman_active": true, "kinetic_energy": "S 51%, La 49%"}, {"frequency_cm-1": 153, "symmetry": "Ag", "relative_intensity": null, "raman_active": true, "kinetic_energy": "La 93%"}, {"frequency_cm-1": 156, "symmetry": "Eu (⊥ c)", "relative_intensity": 0, "raman_active": false, "kinetic_energy": "S 87%", "motion": "shifts S₂ groups"}, {"frequency_cm-1": 157, "symmetry": "Eg", "relative_intensity": null, "raman_active": true, "kinetic_energy": "S 81%, La 19%", "motion": "shifts S₂ groups"}, {"frequency_cm-1": 161, "symmetry": "Au (∥ c)", "relative_intensity": 31, "raman_active": false, "kinetic_energy": "S 86%"}, {"frequency_cm-1": 164, "symmetry": "Bu", "relative_intensity": null, "raman_active": false, "kinetic_energy": "S 93%", "motion": "shifts S₂ groups"}, {"frequency_cm-1": 165, "symmetry": "Ag", "relative_intensity": null, "raman_active": true, "kinetic_energy": "S 94%", "motion": "shifts S₂ groups"}, {"frequency_cm-1": 169, "symmetry": "Bg", "relative_intensity": null, "raman_active": true, "kinetic_energy": "S 91%"}, {"frequency_cm-1": 175, "symmetry": "Eg", "relative_intensity": null, "raman_active": true, "kinetic_energy": "S 89%", "motion": "stretches La–S"}, {"frequency_cm-1": 176, "symmetry": "Eu (⊥ c)", "relative_intensity": 8, "raman_active": false, "kinetic_energy": "S 88%", "motion": "stretches La–S"}, {"frequency_cm-1": 182, "symmetry": "Eu (⊥ c)", "relative_intensity": 100, "raman_active": false, "kinetic_energy": "S 85%", "motion": "stretches La–S"}, {"frequency_cm-1": 185, "symmetry": "Au (∥ c)", "relative_intensity": 9, "raman_active": false, "kinetic_energy": "S 90%", "motion": "stretches La–S"}, {"frequency_cm-1": 187, "symmetry": "Eg", "relative_intensity": null, "raman_active": true, "kinetic_energy": "S 91%", "motion": "stretches La–S"}, {"frequency_cm-1": 187, "symmetry": "Eu (⊥ c)", "relative_intensity": 98, "raman_active": false, "kinetic_energy": "S 83%, La 17%", "motion": "stretches La–S"}, {"frequency_cm-1": 189, "symmetry": "Bg", "relative_intensity": null, "raman_active": true, "kinetic_energy": "S 94%", "motion": "stretches La–S"}, {"frequency_cm-1": 190, "symmetry": "Bu", "relative_intensity": null, "raman_active": false, "kinetic_energy": "S 95%", "motion": "stretches La–S"}, {"frequency_cm-1": 190, "symmetry": "Eu (⊥ c)", "relative_intensity": 32, "raman_active": false, "kinetic_energy": "S 87%", "motion": "stretches La–S"}, {"frequency_cm-1": 191, "symmetry": "Au (∥ c)", "relative_intensity": 31, "raman_active": false, "kinetic_energy": "S 86%", "motion": "stretches La–S"}, {"frequency_cm-1": 191, "symmetry": "Eg", "relative_intensity": null, "raman_active": true, "kinetic_energy": "S 95%", "motion": "stretches La–S"}, {"frequency_cm-1": 194, "symmetry": "Ag", "relative_intensity": null, "raman_active": true, "kinetic_energy": "S 97%", "motion": "turns S₂ groups"}, {"frequency_cm-1": 197, "symmetry": "Bg", "relative_intensity": null, "raman_active": true, "kinetic_energy": "S 95%"}, {"frequency_cm-1": 197, "symmetry": "Ag", "relative_intensity": null, "raman_active": true, "kinetic_energy": "S 97%", "motion": "stretches La–S"}, {"frequency_cm-1": 199, "symmetry": "Bu", "relative_intensity": null, "raman_active": false, "kinetic_energy": "S 95%", "motion": "stretches La–S"}, {"frequency_cm-1": 199, "symmetry": "Au (∥ c)", "relative_intensity": 7, "raman_active": false, "kinetic_energy": "S 92%", "motion": "stretches La–S"}, {"frequency_cm-1": 200, "symmetry": "Au (∥ c)", "relative_intensity": 53, "raman_active": false, "kinetic_energy": "S 87%", "motion": "stretches La–S"}, {"frequency_cm-1": 203, "symmetry": "Eu (⊥ c)", "relative_intensity": 40, "raman_active": false, "kinetic_energy": "S 92%", "motion": "stretches La–S"}, {"frequency_cm-1": 203, "symmetry": "Bu", "relative_intensity": null, "raman_active": false, "kinetic_energy": "S 86%", "motion": "stretches La–S"}, {"frequency_cm-1": 204, "symmetry": "Eg", "relative_intensity": null, "raman_active": true, "kinetic_energy": "S 90%", "motion": "stretches La–S"}, {"frequency_cm-1": 207, "symmetry": "Ag", "relative_intensity": null, "raman_active": true, "kinetic_energy": "S 98%"}, {"frequency_cm-1": 208, "symmetry": "Bg", "relative_intensity": null, "raman_active": true, "kinetic_energy": "S 98%", "motion": "stretches La–S"}, {"frequency_cm-1": 208, "symmetry": "Bu", "relative_intensity": null, "raman_active": false, "kinetic_energy": "S 97%", "motion": "stretches La–S"}, {"frequency_cm-1": 208, "symmetry": "Au (∥ c)", "relative_intensity": 4, "raman_active": false, "kinetic_energy": "S 96%", "motion": "stretches La–S"}, {"frequency_cm-1": 209, "symmetry": "Eg", "relative_intensity": null, "raman_active": true, "kinetic_energy": "S 96%", "motion": "stretches La–S"}, {"frequency_cm-1": 213, "symmetry": "Eu (⊥ c)", "relative_intensity": 0, "raman_active": false, "kinetic_energy": "S 96%", "motion": "stretches La–S"}, {"frequency_cm-1": 213, "symmetry": "Eg", "relative_intensity": null, "raman_active": true, "kinetic_energy": "S 93%", "motion": "stretches La–S"}, {"frequency_cm-1": 213, "symmetry": "Ag", "relative_intensity": null, "raman_active": true, "kinetic_energy": "S 96%", "motion": "stretches La–S"}, {"frequency_cm-1": 214, "symmetry": "Bg", "relative_intensity": null, "raman_active": true, "kinetic_energy": "S 95%", "motion": "stretches La–S"}, {"frequency_cm-1": 215, "symmetry": "Bu", "relative_intensity": null, "raman_active": false, "kinetic_energy": "S 97%"}, {"frequency_cm-1": 215, "symmetry": "Bg", "relative_intensity": null, "raman_active": true, "kinetic_energy": "S 95%", "motion": "stretches La–S"}, {"frequency_cm-1": 217, "symmetry": "Eu (⊥ c)", "relative_intensity": 3, "raman_active": false, "kinetic_energy": "S 97%", "motion": "stretches La–S"}, {"frequency_cm-1": 219, "symmetry": "Ag", "relative_intensity": null, "raman_active": true, "kinetic_energy": "S 93%", "motion": "stretches La–S"}, {"frequency_cm-1": 219, "symmetry": "Eg", "relative_intensity": null, "raman_active": true, "kinetic_energy": "S 95%", "motion": "stretches La–S"}, {"frequency_cm-1": 224, "symmetry": "Au (∥ c)", "relative_intensity": 10, "raman_active": false, "kinetic_energy": "S 93%"}, {"frequency_cm-1": 224, "symmetry": "Eu (⊥ c)", "relative_intensity": 3, "raman_active": false, "kinetic_energy": "S 94%", "motion": "stretches La–S"}, {"frequency_cm-1": 228, "symmetry": "Ag", "relative_intensity": null, "raman_active": true, "kinetic_energy": "S 92%", "motion": "stretches La–S"}, {"frequency_cm-1": 229, "symmetry": "Bg", "relative_intensity": null, "raman_active": true, "kinetic_energy": "S 95%", "motion": "stretches La–S"}, {"frequency_cm-1": 229, "symmetry": "Eg", "relative_intensity": null, "raman_active": true, "kinetic_energy": "S 93%", "motion": "stretches La–S"}, {"frequency_cm-1": 230, "symmetry": "Au (∥ c)", "relative_intensity": 0, "raman_active": false, "kinetic_energy": "S 97%", "motion": "stretches La–S"}, {"frequency_cm-1": 234, "symmetry": "Bu", "relative_intensity": null, "raman_active": false, "kinetic_energy": "S 92%", "motion": "stretches La–S"}, {"frequency_cm-1": 237, "symmetry": "Eu (⊥ c)", "relative_intensity": 2, "raman_active": false, "kinetic_energy": "S 97%", "motion": "turns S₂ groups"}, {"frequency_cm-1": 237, "symmetry": "Ag", "relative_intensity": null, "raman_active": true, "kinetic_energy": "S 99%"}, {"frequency_cm-1": 237, "symmetry": "Bg", "relative_intensity": null, "raman_active": true, "kinetic_energy": "S 98%"}, {"frequency_cm-1": 238, "symmetry": "Eg", "relative_intensity": null, "raman_active": true, "kinetic_energy": "S 97%", "motion": "turns S₂ groups"}, {"frequency_cm-1": 252, "symmetry": "Eu (⊥ c)", "relative_intensity": 0, "raman_active": false, "kinetic_energy": "S 98%", "motion": "stretches La–S"}, {"frequency_cm-1": 252, "symmetry": "Ag", "relative_intensity": null, "raman_active": true, "kinetic_energy": "S 97%", "motion": "stretches La–S"}, {"frequency_cm-1": 252, "symmetry": "Bu", "relative_intensity": null, "raman_active": false, "kinetic_energy": "S 97%", "motion": "stretches La–S"}, {"frequency_cm-1": 259, "symmetry": "Bg", "relative_intensity": null, "raman_active": true, "kinetic_energy": "S 96%", "motion": "stretches La–S"}, {"frequency_cm-1": 259, "symmetry": "Eg", "relative_intensity": null, "raman_active": true, "kinetic_energy": "S 96%", "motion": "stretches La–S"}, {"frequency_cm-1": 263, "symmetry": "Au (∥ c)", "relative_intensity": 0, "raman_active": false, "kinetic_energy": "S 97%", "motion": "stretches La–S"}, {"frequency_cm-1": 265, "symmetry": "Eu (⊥ c)", "relative_intensity": 1, "raman_active": false, "kinetic_energy": "S 98%", "motion": "stretches La–S"}, {"frequency_cm-1": 265, "symmetry": "Bg", "relative_intensity": null, "raman_active": true, "kinetic_energy": "S 97%", "motion": "stretches La–S"}, {"frequency_cm-1": 265, "symmetry": "Ag", "relative_intensity": null, "raman_active": true, "kinetic_energy": "S 99%", "motion": "stretches La–S"}, {"frequency_cm-1": 266, "symmetry": "Bu", "relative_intensity": null, "raman_active": false, "kinetic_energy": "S 98%", "motion": "stretches La–S"}, {"frequency_cm-1": 266, "symmetry": "Eg", "relative_intensity": null, "raman_active": true, "kinetic_energy": "S 96%", "motion": "stretches La–S"}, {"frequency_cm-1": 268, "symmetry": "Au (∥ c)", "relative_intensity": 0, "raman_active": false, "kinetic_energy": "S 98%", "motion": "stretches La–S"}, {"frequency_cm-1": 271, "symmetry": "Au (∥ c)", "relative_intensity": 0, "raman_active": false, "kinetic_energy": "S 96%", "motion": "stretches La–S"}, {"frequency_cm-1": 275, "symmetry": "Ag", "relative_intensity": null, "raman_active": true, "kinetic_energy": "S 99%", "motion": "turns S₂ groups"}, {"frequency_cm-1": 276, "symmetry": "Bu", "relative_intensity": null, "raman_active": false, "kinetic_energy": "S 90%", "motion": "stretches La–S"}, {"frequency_cm-1": 280, "symmetry": "Bg", "relative_intensity": null, "raman_active": true, "kinetic_energy": "S 86%", "motion": "stretches La–S"}, {"frequency_cm-1": 282, "symmetry": "Bu", "relative_intensity": null, "raman_active": false, "kinetic_energy": "S 85%", "motion": "stretches La–S"}, {"frequency_cm-1": 286, "symmetry": "Au (∥ c)", "relative_intensity": 0, "raman_active": false, "kinetic_energy": "S 99%", "motion": "turns S₂ groups"}, {"frequency_cm-1": 287, "symmetry": "Eu (⊥ c)", "relative_intensity": 1, "raman_active": false, "kinetic_energy": "S 99%", "motion": "turns S₂ groups"}, {"frequency_cm-1": 287, "symmetry": "Bg", "relative_intensity": null, "raman_active": true, "kinetic_energy": "S 99%", "motion": "turns S₂ groups"}, {"frequency_cm-1": 288, "symmetry": "Eg", "relative_intensity": null, "raman_active": true, "kinetic_energy": "S 99%", "motion": "turns S₂ groups"}, {"frequency_cm-1": 409, "symmetry": "Au (∥ c)", "relative_intensity": 0, "raman_active": false, "kinetic_energy": "S 100%", "motion": "stretches S–S"}, {"frequency_cm-1": 409, "symmetry": "Eu (⊥ c)", "relative_intensity": 4, "raman_active": false, "kinetic_energy": "S 100%", "motion": "stretches S–S"}, {"frequency_cm-1": 409, "symmetry": "Eg", "relative_intensity": null, "raman_active": true, "kinetic_energy": "S 100%", "motion": "stretches S–S"}, {"frequency_cm-1": 409, "symmetry": "Bg", "relative_intensity": null, "raman_active": true, "kinetic_energy": "S 100%", "motion": "stretches S–S"}, {"frequency_cm-1": 415, "symmetry": "Ag", "relative_intensity": null, "raman_active": true, "kinetic_energy": "S 100%", "motion": "stretches S–S"}, {"frequency_cm-1": 415, "symmetry": "Bu", "relative_intensity": null, "raman_active": false, "kinetic_energy": "S 100%", "motion": "stretches S–S"}]}, "ground_state": {"method": "r²SCAN", "program": "dft", "energy_above_hull_meV_per_atom": 0, "magnetic_order": "none"}, "notes_on_the_results": {"notes": ["The second strongest line, at 187 cm⁻¹, is 98% as strong as the strongest, so a small error could make them change places.", "The Born charges, as means over directions and each element's atoms, are 4.16 for La and −2.19 for S. A line's dipole needn't follow from the mean Born charges, since their principal values run from −3.35 to 0.31 for S.", "The remaining notes are on the crystal's structure and ground state.", "At its size, the gap in r²SCAN is typically 20 to 40% too narrow, by our tests, and can be under half the real one."]}, "run_times": {"this_property": ["r²SCAN DFPT Γ-point phonons, permittivity and Born charges with their ground state (58 atoms, 18 k-points, further k-points of its own for the field's response): 20 min on 16 vCPUs (Intel Xeon)."]}}